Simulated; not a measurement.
{"step": "SiHCl3* → SiCl3* + H*", "covered_by": "N(CH3)2*, 5 in the cell, or 4.0 a nm²", "face": "tetragonal WSi₂(112)", "about": "Part of a network of reactions for the thermal atomic layer deposition of WSi2 on itself. The slab was cut from the crystal at rev-vdW-DF2's lattice (a = 3.226, c = 7.858 Å), and is 8.4 Å thick, with its lowest 57% of atoms held and Si outermost. In rev-vdW-DF2 it had the lowest surface energy of 19 endings of 9 low-index faces that aren't polar, each in its smallest cell, at chemical potentials midway between those of the film's equilibria with its two neighbouring solids. In rev-vdW-DF2's tests of this slab with Cl, CO and an adatom, a finer k-mesh than the energies' moved an energy of adsorption by up to 0.005 eV (0.3%), a wider cell (where the site was the same) by 0.04 eV (2.4%), and more held layers by 0.09 eV (5.5%), where the percentages are of those energies' mean size. Its outer atoms shift off their symmetric places, in patterns that lie within 0.02 eV a cell of one another. The film is taken to be this form of the crystal, though it may grow in another, or be amorphous.", "method": "Plane-wave PAW DFT in our DFT code. rev-vdW-DF2 made the structures and vibrations, from starts that learned potentials proposed, and r²SCAN+rVV10, optB88-vdW and RPBE are single points on those structures. optB88-vdW is close kin to rev-vdW-DF2, so their agreement shows little. RPBE has no dispersion, so it binds large fragments too weakly, to the slab and to each other. A star marks what is adsorbed. Energies are electronic, with no zero-point energy unless they say so. PET-MAD ran with D3 dispersion. The slab is W24Si60, with its lowest 48 atoms held, in a cell of 1.24 nm² by 27.5 Å, with a dipole correction. Its k-mesh is 2×2 shifted for structures and 3×3 for energies, which are extrapolated from a Gaussian smearing of 0.2 eV. Each energy had a search for lower electronic states. rev-vdW-DF2's also tested for a magnet, and the other methods have spin only where it found one. In a bond or a structure the slab's atoms are marked (s) and the layer's (l), and z is from the slab's highest atom under the layer alone. Atoms count as bonded within 1.22 times the sum of their covalent radii plus 0.1 Å, and hollows of different stacking aren't told apart. Wavenumbers are with the slab held still, so by the reduced mass the stretch of a bond to one of its atoms is too low, by up to about half where that atom is much the lighter. The layer is held still too, so the stretch of a heavy atom's bond to one of its light atoms can be several times too low. The layer's copies are spectators, and whatever the equation names is added to them. Every structure has that same count, which stay whole on the slab but are arranged anew, and its energy is taken against the layer alone, as its own search arranged it, which needn't be the lowest way. What is added can squeeze the spectators into the rest of a small cell, which can cost more than on a wide face at this coverage. Only a metal atom that is added, bare or in a complex, may bond to spectators, and not if one of its ligands is their like. Any other bond to one counts as another species, and so as another step. Whether such a layer would form, or last at a process's temperature, isn't tested here. Each reactant and product is at its lowest found, in a cell of its own with the whole layer. But SiHCl3* was sought by landing the free molecule, so a lower form may lie behind a barrier. A path may pass through such a form, and the values still count from the given one.", "the_layer_alone_in_rev-vdW-DF2": {"copies_by_their_bonds": {"N to 1 Si": 5}}, "search": "The learned potential PET-MAD began 18 scans and 40 guesses with the bonds half made, tried tops in 96 further arrangements of the spectators, and refined the lowest. DFT tried 3 of its lowest paths, and a lower one may exist. Moves between sites, of the spectators too, are taken to be faster than the step.", "known_errors": ["Against 15 barriers of small molecules on Ru, Rh, Ir and NiAl, derived from measurements (three are those of functionals that match molecular beams, one of them RPBE), the mean absolute error was 0.41 eV (46% of the mean size) in rev-vdW-DF2, 0.50 (55%) in r²SCAN+rVV10, 0.35 (39%) in optB88-vdW and 0.16 (18%) in RPBE. On average rev-vdW-DF2 put the 7 from the gas 0.56 eV (77%) too low, the 5 splittings on the surface 0.29 eV (31%) too low and the 3 recombinations 0.28 eV (22%) too high. In rev-vdW-DF2, 29 differences between them of over 0.2 eV (0.87 on average) were 58% off, and 86% had the right sign. So rev-vdW-DF2 missed our pass mark (0.2 eV and 25%, with differences under 50% off and 85% right in sign). RPBE met it. Trends between faces are barely tested. No measured case had a halogen, a precursor or a large ligand, or was on Mo or a silicide.", "That check is of clean faces. Among spectators only two values were checked, water's binding among O on Ru and CO's barrier to burning among O on Rh (with 0.44 of a layer, against the measured 0.5), and the mean absolute error was 0.18 eV (20% of the mean size) in rev-vdW-DF2, 0.33 (37%) in r²SCAN+rVV10, 0.18 (21%) in optB88-vdW and 0.27 (30%) in RPBE. These are too few for a pass.", "A lower arrangement may exist. A fragment that is no step's reactant has seldom had such a start.", "Of 161 random states and tops on covered faces, a search twice as long from another seed found one lower by over 0.1 eV for 29 (18%), by 1.12 eV at most, and only a higher one for 25. It found one for 1 of the 2 that had none.", "In 14 random cases with no spin in the narrower cells, VASP's r²SCAN+rVV10 gave the saddles' heights over their two ends within 0.008 eV of this program's on average (1.0% of their mean size), and 0.04 eV at worst."], "outcome": "The top is a saddle that was converged on DFT's forces, with a negative curvature along its mode. DFT relaxations from its two sides gave the structures before and after it. Those could stop at 0.05 eV/Å, so either may be a shelf and no true minimum.", "top_above_the_reactants_eV": {"covered": {"rev-vdW-DF2": 0.88, "r²SCAN+rVV10": 1.03, "optB88-vdW": 0.86, "RPBE": 1.35, "range": "0.49 eV, 48% of their mean size (0.17 eV without RPBE)"}, "clean": {"rev-vdW-DF2": 0.46, "r²SCAN+rVV10": 0.52, "optB88-vdW": 0.51, "RPBE": 0.64}}, "top_above_the_free_molecule_eV": {"covered": {"rev-vdW-DF2": 0.51, "r²SCAN+rVV10": 0.64, "optB88-vdW": 0.35, "RPBE": 1.55, "range": "1.20 eV, 157% of their mean size (0.29 eV without RPBE)", "signs": "agree"}, "clean": {"rev-vdW-DF2": 0.06, "r²SCAN+rVV10": 0.11, "optB88-vdW": 0.01, "RPBE": 0.86}}, "rates": {"about": "By transition-state theory, at kT/h over the highest in free energy of the top and the two sides, with no tunnelling, diffusion or count of equivalent paths. Where two fragments meet, a constant is per site, and is to be multiplied by both coverages. The adsorbate's atoms vibrate harmonically on a rigid slab, with imaginary modes and those under 50 cm⁻¹ raised to that, which understates the entropy of what is loosely bound. They leave out the layer's own vibrations and the entropy of its arrangements. The products apart have no energy here, so no rise to them is counted.", "°C": [200, 300, 400], "forward": {"rev-vdW-DF2_zero_point_change_to_the_top_eV": -0.14, "rev-vdW-DF2_prefactor_over_the_top_at_300_°C_per_s": "2.1e+12", "log10_rate_constant_per_s": {"rev-vdW-DF2": [4.4, 5.9, 6.9], "r²SCAN+rVV10": [2.8, 4.5, 5.7], "optB88-vdW": [4.6, 6.0, 7.0], "RPBE": [-0.6, 1.7, 3.4], "range": [5.2, 4.3, 3.6], "range_without_RPBE": [1.8, 1.5, 1.3]}}, "from_the_gas": {"about": "Of an ideal gas that is trapped at every collision, and then either leaves or takes this step, on 15 sites a nm². It assumes a free way to where the path begins, which may be a ready hole in the layer, so the real chance may be orders of magnitude lower.", "collisions_per_site_and_s_at_10_Pa": [6900.0, 6300.0, 5800.0], "log10_chance_per_collision_if_the_way_in_is_free": {"rev-vdW-DF2": [-8.2, -7.3, -6.5], "r²SCAN+rVV10": [-9.6, -8.4, -7.5], "optB88-vdW": [-6.5, -5.8, -5.3], "RPBE": [-19.3, -16.4, -14.3], "range": [12.8, 10.6, 9.0], "range_without_RPBE": [3.1, 2.6, 2.2]}}}, "in_rev-vdW-DF2": {"apart": {"SiHCl3*": "it lies clear of the slab", "H*": "H to 1 Si"}, "along_the_path": {"before": {"eV_against_the_top_on_the_structures_mesh": -0.86, "parting_Si2–H3_Å": 1.48, "bonded": "it lies clear of the slab"}, "top": {"eV_against_the_top_on_the_structures_mesh": 0.0, "parting_Si2–H3_Å": 2.1, "bonded": "H to 1 Si"}, "after": {"eV_against_the_top_on_the_structures_mesh": -0.07, "parting_Si2–H3_Å": 2.8, "bonded": "H to 1 Si"}}, "at_the_top": {"bonds_to_the_slab_Å": {"H3–Si(s)": [1.72]}, "own_bonds_Å": {"Cl1–Si2": 2.12, "Si2–Cl4": 2.12, "Si2–Cl5": 2.11}, "bader_charge_e": -0.63, "bader_charges_e": {"Cl1": -0.72, "Si2": 1.89, "H3": -0.34, "Cl4": -0.73, "Cl5": -0.73}, "work_function_eV": {"the_layer_alone": 3.69, "with_it": 4.88}, "wavenumbers_cm-1": "410i 23 55 65 72 78 139 157 169 245 418 459 470 755 764", "to_the_nearest_spectators_Å": ["Si2–H(l) 2.50", "Cl5–H(l) 2.64", "Cl4–H(l) 2.71"], "structure_Å": "Cl1 0.00 0.00 4.79; Si2 -0.61 -1.77 3.80; H3 -0.34 -2.01 1.73; Cl4 -2.59 -2.01 4.52; Cl5 0.47 -3.26 4.85; Si(s) -0.25 -2.09 0.01; H(l) -1.79 -0.17 2.28; H(l) 1.06 -4.63 2.67; H(l) -2.56 -4.46 3.36"}}, "notes": ["In RPBE the reactant lies above the free molecule at this structure, so barriers and rates from that state mean little there."], "doubts": ["Some of these results are doubtful; see the notes after them."], "notes_on_the_results": {"doubts": ["Past the top one product has yet to bond to the surface. DFT didn't follow the rest of the way, so the barrier may be too low."]}, "run_times": ["a search for a fragment's layers with the learned potential PET-MAD (165 atoms): 5,395 s on 16 vCPUs (AMD EPYC).", "anneals by molecular dynamics, and relaxations with a learned potential, and not DFT (129 atoms): 86 s on one shared H100.", "relaxations with a learned potential, and not DFT (129 atoms): 1 s on one shared H100.", "rev-vdW-DF2 relaxation of a slab in our DFT code, 5 runs (129 atoms): 134 to 363 s each on 16 vCPUs (AMD EPYC).", "rev-vdW-DF2 single point on a slab in our DFT code, with a search for lower electronic states, 4 runs (129 to 134 atoms): 40 to 390 s each on 16 vCPUs (AMD EPYC).", "a search for a fragment's poses with the learned potential PET-MAD (89 atoms): 519 s on 16 vCPUs (AMD EPYC).", "a search for a step's saddles with the learned potential PET-MAD, 2 runs (89 to 134 atoms): 657 to 5,477 s each on 16 vCPUs (AMD EPYC, Intel Xeon).", "a search for a fragment's poses among spectators with the learned potential PET-MAD (134 atoms): 850 s on 16 vCPUs (AMD EPYC).", "rev-vdW-DF2 search for a saddle and its ends in our DFT code, with the learned potential PET-MAD choosing the steps (134 atoms): 1,708 s on 16 vCPUs (Intel Xeon).", "r²SCAN+rVV10 single point on a slab in our DFT code, with a search for lower electronic states, 2 runs (129 to 134 atoms): 128 to 146 s each on 16 vCPUs (AMD EPYC).", "optB88-vdW single point on a slab in our DFT code, with a search for lower electronic states, 2 runs (129 to 134 atoms): 52 to 55 s each on 16 vCPUs (AMD EPYC).", "RPBE single point on a slab in our DFT code, with a search for lower electronic states, 2 runs (129 to 134 atoms): 35 to 83 s each on 16 vCPUs (AMD EPYC, Intel Xeon).", "rev-vdW-DF2 force constants of an adsorbate by finite differences in our DFT code (134 atoms): 865 s on 16 vCPUs (Intel Xeon)."]}